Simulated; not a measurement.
{"formula": "Bi2O2(SeO3)", "space_group": "Aem2", "property": "point defect", "of": {"defect": "interstitial H"}, "method": {"name": "HSE06 supercell at one k-point, with the atoms held where r²SCAN+rVV10 left them after a search in PBEsol, and corrected for its size", "program": "VASP 6.6.1, with our DFT code for the band gap and the permittivities, and pydefect 0.10.1 for the correction", "known_error": "Hydrogen's levels were 0.09 eV from measured ones on average in eight semiconductors, though in wide gaps it came out deep where a shallow state is also seen."}, "notes": ["Charges from +1 to −1 were calculated, in a supercell of 96 atoms whose images lie 11.3 Å apart. There, at one mean-value k-point, away from Γ, VASP relaxed eleven defect structures with PBEsol, and then, with r²SCAN+rVV10, the best at each charge that the defect held. A relaxation stops, often at its first step in the second functional, once it is predicted to gain under 4 meV more in the first or 8 meV in the second, and that gain is counted. One that runs out of steps may have up to 50 meV left. The size correction (after Kumagai and Oba) uses a static permittivity taken as 14 to 117 by axis. In our DFT code's perturbation theory with r²SCAN a polar vibration is too near zero in frequency to fix the permittivity, and that vibration is taken as real and very soft.", "Only its likeliest places were calculated, so a lower one may have been missed. Only the nearest neighbours are listed, so longer bonds may be left out.", "In such a compound of Bi, HSE06's gap may be too wide as well as too narrow, and the levels' depths err with it.", "The remaining notes are on the crystal's structure and ground state.", "Without spin–orbit coupling, a wide gap in r²SCAN+rVV10 of an oxide of Bi is typically within about 10% of the measured edge of absorption.", "With spin–orbit coupling a gap in r²SCAN+rVV10 is usually too narrow, so it needn't be nearer the real one than the gap without."], "caution": "The crystal's structure or ground state is in some doubt; see the notes after the results.", "values": {"host_band_gap_eV": 4.06, "stable_charges": [1, -1], "transition_levels": [{"charges": "+1/-1", "above_valence_band_eV": 3.03, "below_conduction_band_eV": 1.03}]}, "structure": {"cell": {"a": 11.324, "b": 16.244, "c": 5.475}, "sites": [["Bi", "4c", 0.1193, 0.25, 0], ["Bi", "4c", 0.379, 0.25, 0.4682], ["Bi", "8d", 0.1113, 0.0851, 0.4653], ["Se", "8d", 0.3599, 0.0852, 0.9533], ["O", "4a", 0, 0, 0.2499], ["O", "4c", 0.2045, 0.25, 0.3635], ["O", "8d", 0.0109, 0.1625, 0.1958], ["O", "8d", 0.2301, 0.0548, 0.0796], ["O", "8d", 0.3029, 0.1565, 0.7525], ["O", "8d", 0.4221, 0.1452, 0.1732]], "relaxed_in": "r²SCAN+rVV10", "starting_structure": "a measured one from the Crystallography Open Database"}, "ground_state": {"method": "r²SCAN+rVV10", "program": "our DFT code", "energy_above_hull_meV_per_atom": 0, "magnetic_order": "none"}, "notes_on_the_results": {"notes": ["VASP then ran HSE06 on three of the defect's structures and on the perfect cell, with the atoms held. Those are the states that were stable in r²SCAN or might become so, and the hybrid hasn't tested any other charge. The valence-band top is the perfect cell's highest level, moved by r²SCAN's step from its k-point to the true top, and the gap of 4.1 eV is HSE06's by our DFT code. These values leave out spin–orbit coupling, which narrows the ground state's gap by 0.34 eV.", "As the Fermi level rises through the gap, the defect's charge goes from +1 to −1. (+1/−1) lies 3.03 eV above the valence-band top and 1.03 eV below the conduction-band bottom. It takes more than one electron at once (negative U), and there the charge 0 lies 1.02 eV higher by a hydrogen-like estimate.", "Counting from the valence-band top, the study from r²SCAN+rVV10's energies, in the same gap, has (+1/−1) at 2.88 eV.", "At a charge of +1, it has 1 O at 1.00 Å. At a charge of −1, it has 1 Se at 1.52 Å.", "The remaining notes are on the crystal's structure and ground state.", "The ground state's band edges weren't searched for again with spin–orbit coupling, so its gap with that may be too wide."]}, "run_times": {"this_property": ["Our DFT code, r²SCAN single point, 2 runs (32 atoms): 33 s (24 k-points) and 1.7 min (96 k-points) on 4 vCPUs (Intel Xeon 6975P-C).", "Our DFT code, r²SCAN single point with band energies, 4 runs (32 atoms): from 38 s (24 k-points, bands at 15 k-points) to 1.9 min (24 k-points, bands at 50 k-points) on 4 vCPUs, summing to 4.9 min.", "Our DFT code, HSE06 single point with band energies (32 atoms, 12 k-points, bands at 3 k-points): 2.4 min on 16 vCPUs (AMD EPYC).", "Our DFT code, r²SCAN DFPT Γ-point phonons, permittivity and Born charges with their ground state (32 atoms, 24 k-points, further k-points of its own for the field's response): 2.2 min on 16 vCPUs (AMD EPYC).", "Our DFT code, r²SCAN DFPT Γ-point phonons with their ground state (32 atoms, 80 k-points): 7.8 min on 16 vCPUs (Intel Xeon).", "pydefect, finite-size charge corrections, 14 runs: 2 to 5 s each on 4 vCPUs (AMD EPYC), summing to 42 s.", "Its runs, timed or not, include those on the perfect crystal, and the semilocal search for the defect's structures."]}}